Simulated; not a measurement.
{"formula": "KCeAuS3", "space_group": "Cmcm", "property": "effective masses", "method": {"name": "r²SCAN+rVV10 without spin–orbit coupling or phonons, as the bare bands' conductivity masses, averaged over each edge's carriers at 300 K", "program": "The DFT code and BoltzTraP2 26.3.1"}, "notes": ["A carrier's mass is the harmonic mean over directions.", "The distance to the next band is the least at one k-point, among the states within 0.1 eV of the edge.", "A density-of-states mass gives the effective density of states at 300 K, and can lie under the conductivity mass where a band isn't parabolic.", "Spin–orbit coupling on its heavy atoms can change the masses markedly.", "Values are capped at 50 mₑ. A heavier mass is only rough, and the interpolation's noise can make it far too light.", "Coordinates of k are in the reciprocal axes of the conventional cell.", "The remaining notes are on the crystal's structure and ground state.", "r²SCAN leaves the 4f electron of trivalent Ce at the Fermi level, which can make an insulator a metal. A partly filled 4f shell has several states in r²SCAN, and a calculation can end in one that is up to 0.1 eV per atom above the lowest.", "With spin–orbit coupling a gap in r²SCAN+rVV10 is usually too narrow, so it needn't be nearer the real one than the gap without."], "caution": "Some of these results are doubtful; see the notes after them.", "structure": {"cell": {"a": 4.095, "b": 13.785, "c": 10.43}, "sites": [["K", "4c", 0, 0.2594, 0.25], ["Ce", "4a", 0, 0, 0], ["Au", "4c", 0, 0.5538, 0.25], ["S", "4c", 0, 0.9356, 0.25], ["S", "8f", 0, 0.3695, 0.5426]], "relaxed_in": "r²SCAN+rVV10", "starting_structure": "a calculated one, made by putting other elements into a structure from the Materials Project or the Crystallography Open Database and relaxing it with the learned potential PET-OMat"}, "values": {"electron_mass_mₑ": 41, "electron_masses_by_direction_mₑ": {"along a": 17, "along c": "over 50", "along b": "over 50"}, "electron_density_of_states_mass_mₑ": 31, "effective_density_of_conduction_states_at_300_K_per_cm3": 4.4e+21, "conduction_bottom_at": "zone-boundary point k = (0.5, 0.5, 0)", "distance_to_the_next_conduction_band_eV": 0.0, "hole_mass_mₑ": 1.8, "hole_masses_by_direction_mₑ": {"along a": 0.79, "along c": 2.6, "along b": "over 50"}, "hole_density_of_states_mass_mₑ": 3.6, "effective_density_of_valence_states_at_300_K_per_cm3": 1.7e+20, "valence_top_at": "zone-boundary point k = (0, 1, 0)", "distance_to_the_next_valence_band_eV": 0.03}, "ground_state": {"method": "r²SCAN+rVV10", "program": "dft", "energy_above_hull_meV_per_atom": 17, "magnetic_order": "none"}, "notes_on_the_results": {"notes": ["Electrons, whose edge lies at the zone-boundary point k = (0.5, 0.5, 0): 16.9 mₑ along a, 80 along c and 1200 along b, with a harmonic mean of 41.3. Their density-of-states mass, with all bands and valleys, is 31.1 mₑ. At the edge's own wavevector, the next band lies 0.02 eV higher. Among the states within 0.1 eV of the edge, that vertical distance falls to zero.", "Holes, whose edge lies at the zone-boundary point k = (0, 1, 0): 0.79 mₑ along a, 2.57 along c and 65 along b, with a harmonic mean of 1.80. Their density-of-states mass, with all bands and valleys, is 3.57 mₑ. At the edge's own wavevector, the next band lies 0.12 eV lower. Among the states within 0.1 eV of the edge, that vertical distance falls to about 0.03 eV.", "The gap of these bands, 0.97 eV, is well under HSE06's with spin–orbit coupling, 1.64, so their edges may be other states than the real ones, or have other shapes.", "The conduction band may be cerium's 4f, which r²SCAN misplaces.", "The remaining notes are on the crystal's structure and ground state.", "At its size, the gap in r²SCAN+rVV10 is typically 20 to 40% too narrow, by our tests, and can be under half the real one.", "Its Ce comes out tetravalent, with no moment, which is doubtful in a compound without N, O, F or Cl: in our tests Ce was trivalent in all 30 such compounds that had a gap and a measured structure, though most of their formulas ask for that. So the real crystal, if it exists, may have moments on Ce, and then a narrower gap or none, whatever the method's usual error."], "on_the_method": {"known_error": "We have no test on bands as narrow as its electrons', whose masses depend strongly on the functional, and whose real carriers often hop as small polarons."}}, "run_times": {"this_property": ["r²SCAN+rVV10 single point with band energies, 6 runs (12 atoms, 96 k-points): from 5 s (bands at 42 k-points) to 47 s (bands at 320 k-points) on 16 vCPUs, summing to 2.4 min.", "r²SCAN+rVV10 single point with band energies (12 atoms, 96 k-points, bands at 1 k-point): 27 s on 4 vCPUs (Intel Xeon).", "BoltzTraP2, band interpolation and Boltzmann transport (12 atoms, 19 bands, 604 irreducible k-points): 28 s on 4 vCPUs (AMD EPYC).", "Together these used 41 vCPU-minutes."]}}